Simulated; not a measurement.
{"formula": "As2TeSeI2", "space_group": "Pm", "property": "electric field gradients and quadrupole couplings", "method": {"name": "r²SCAN+rVV10", "program": "dft", "known_error": "In our tests on 74 crystals, 83 quadrupole couplings of various elements lay typically 10% from the measured ones, and within 25% four times in five, though small ones can be far off."}, "notes": ["The gradients are for atoms at rest. Vzz is the tensor's principal value of largest size. A coupling is the size of eQVzz/h, for the isotope's tabulated quadrupole moment Q (Stone, IAEA, INDC(NDS)-0833, 2021). A site's number counts its element's sites in the structure's order.", "Spin–orbit coupling is left out, which can move the gradients at and beside Te and I. In our tests it moved some heavy elements' by next to nothing, and Bi's in Bi₂Se₃ by over half.", "The remaining notes are on the crystal's structure and ground state.", "The gap in r²SCAN+rVV10 is typically 20 to 30% too narrow, by our tests.", "With spin–orbit coupling a gap in r²SCAN+rVV10 is usually too narrow, so it needn't be nearer the real one than the gap without."], "caution": "Some of these results are doubtful; see the notes after them.", "values": {"sites": {"As1": {"Vzz_1e21_V_per_m2": -9.43, "asymmetry": 0.07, "isotope": "75As", "quadrupole_coupling_size_MHz": 70.9, "highest_NQR_line_MHz": 35.5}, "As2": {"Vzz_1e21_V_per_m2": 3.43, "asymmetry": 0.02, "isotope": "75As", "quadrupole_coupling_size_MHz": 25.8, "highest_NQR_line_MHz": 12.9}, "Te": {"Vzz_1e21_V_per_m2": -11.5, "asymmetry": 0.51}, "Se": {"Vzz_1e21_V_per_m2": -11.2, "asymmetry": 0.21}, "I1": {"Vzz_1e21_V_per_m2": 13.6, "asymmetry": 0.06, "Vzz_axis": "at 41° to its shortest bond (to As)", "isotope": "127I", "quadrupole_coupling_size_MHz": 226, "highest_NQR_line_MHz": 67.7}, "I2": {"Vzz_1e21_V_per_m2": 14.6, "asymmetry": 0.8, "Vzz_axis": "at 42° to its shortest bond (to As)", "isotope": "127I", "quadrupole_coupling_size_MHz": 243, "highest_NQR_line_MHz": 66.5}}}, "structure": {"cell": {"a": 6.989, "b": 3.975, "c": 6.822, "beta": 91.26}, "sites": [["As", "1a", 0, 0, 0], ["As", "1b", 0.441, 0.5, 1.0039], ["Te", "1a", 0.3048, 0, 0.25], ["Se", "1b", 0.1421, 0.5, 0.7942], ["I", "1a", 0.6221, 0, 0.7273], ["I", "1b", 0.8211, 0.5, 0.2696]], "relaxed_in": "r²SCAN+rVV10", "starting_structure": "a calculated one from the Open Quantum Materials Database"}, "ground_state": {"method": "r²SCAN+rVV10", "program": "dft", "energy_above_hull_meV_per_atom": 10, "magnetic_order": "none"}, "notes_on_the_results": {"notes": ["By Löwdin's projections, I1's p orbital along the axis of Vzz holds 1.68 electrons, and the two across it 1.76 each on average; I2's p orbital along the axis of Vzz holds 1.66 electrons, and the two across it 1.75 each on average. These counts move charge from anions to cations, so they compare only between sites with like neighbours, and to about 0.03 electron. In our tests an imbalance of under 0.2 electron followed the gradient poorly.", "Where the asymmetry is near 1, Vzz's sign and axis say little."]}, "run_times": {"this_property": ["r²SCAN+rVV10 single point with electric field gradients (6 atoms, 192 k-points): 45 s on 4 vCPUs (Intel Xeon).", "r²SCAN+rVV10 single point (6 atoms, 192 k-points): 57 s on 4 vCPUs (Intel Xeon).", "Together these used 6.8 vCPU-minutes."]}}